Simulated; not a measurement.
{"formula": "Rb2PaOs3O12", "space_group": "C2", "property": "Bader charges", "method": {"name": "r²SCAN, with Bader's analysis of the density", "program": "our DFT code", "known_error": "In our tests on over 100 crystals, our DFT code's and VASP's mean charges of an element differed by 0.01 e in the median, and by about 0.3 e at most, in perchlorates, where our DFT code's match a calculation with all the electrons."}, "notes": ["Sites are numbered by element in the order of the structure's list, and are given only where an element's atoms differ by 0.05 e or more.", "A Bader charge is not an oxidation state: in a salt it's usually smaller, and in an alloy it also counts how the atoms share the space.", "Our own script averages the atoms' charges, and gives any maximum of the density on a bond between two like atoms of a non-metal or metalloid to those atoms.", "Electrons between the atoms, as in an electride, count as an atom's unless the density has a maximum there.", "The values leave out spin–orbit coupling.", "The remaining notes are on the crystal's structure and ground state.", "Few compounds of Pa have been made, so a missing competing phase is likelier than usual.", "Without a U, r²SCAN can turn an insulating oxide or halide with moments into a metal.", "The magnetic orders were compared without spin–orbit coupling, which is strong on Os, and can change which is lowest.", "r²SCAN can give a metal moments that are too large, or that the real one lacks, and can choose the wrong order."], "values": {"mean_charges_e": {"Rb": 0.92, "Pa": 2.97, "Os": 2.56, "O": -1.04}, "charges_of_unlike_sites_e": {"O1": -1.1, "O2": -0.98, "O3": -0.97, "O4": -1.11, "O5": -1.11, "O6": -0.98}, "mean_basin_volumes_Å3": {"Rb": 29.5, "Pa": 15.7, "Os": 10.2, "O": 14.6}}, "structure": {"cell": {"a": 12.458, "b": 7.231, "c": 7.52, "beta": 123.75}, "sites": [["Rb", "4c", 0.1127, 0, 0.8518], ["Pa", "2a", 0, 0.4912, 0], ["Os", "2b", 0, 0.4865, 0.5], ["Os", "4c", 0.249, 0.2391, 0.4996], ["O", "4c", 0.0781, 0.489, 0.8032], ["O", "4c", 0.1112, 0.2881, 0.5324], ["O", "4c", 0.1166, 0.6704, 0.5322], ["O", "4c", 0.1349, 0.2749, 0.1947], ["O", "4c", 0.1354, 0.705, 0.1949], ["O", "4c", 0.1982, 0.9875, 0.4683]], "relaxed_in": "r²SCAN", "starting_structure": "a calculated one from the Alexandria database"}, "ground_state": {"method": "r²SCAN", "program": "our DFT code", "energy_above_hull_meV_per_atom": 28, "magnetic_order": "antiferromagnetic"}, "notes_on_the_results": {"notes": ["The remaining notes are on the crystal's structure and ground state.", "The crystal's relaxation began in space group R-3m with 18 atoms in the primitive cell, and didn't keep that symmetry.", "Against the structure on which the magnetic orders were first compared, the lowest one's relaxation shifts atoms by up to 0.10 Å."]}, "run_times": {"this_property": ["Our DFT code, r²SCAN single point with Bader charges (36 atoms, 168 k-points, spin-polarised): 4.0 min on 16 vCPUs (Intel Xeon)."]}}